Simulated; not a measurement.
{"formula": "ZnTiO3", "space_group": "R3c", "property": "core-level binding energy in X-ray photoemission", "of": {"line": "O 1s"}, "method": {"name": "HSE06 without the valence electrons' spin–orbit coupling, with a core electron taken out of one atom in a supercell of 80 atoms, and the valence electrons relaxed (ΔSCF)", "program": "dft", "known_error": "In our tests without moments, this calculation in HSE06 missed 25 measured lines of B to Ti by 0.45 eV on average, mostly on the low side."}, "notes": ["The hole leaves the supercell charged. The DFT code adds 0.40 eV for its periodic images, with the electrons' permittivity of 5.1 to 5.7 that it gives in r²SCAN.", "Counted from the valence band's top, an energy tells as much of that top as of the atom's charge, and a spectrum that is counted from the Fermi level would lie higher.", "The energies are the calculation's own, with no measured line to set their scale. In the supercell, the DFT code's search for a lower state of the electrons was off. Satellites, vibrations and surfaces are left out.", "The remaining notes are on the crystal's structure and ground state.", "A real form can lie above another if it is made at high pressure or temperature. DFT can also misrank two forms, as r²SCAN puts rutile above anatase, and hcp Co above bcc.", "In a wide-gap oxide of Ti, V, Nb, Ta, Mo or W, the gap in r²SCAN is typically 0 to 15% below the measured edge of absorption, by our tests."], "values": {"binding_energy_from_the_valence_band_top_eV": 526.54, "counted_from": "the valence band's top"}, "structure": {"cell": {"a": 5.083, "c": 13.752}, "sites": [["Zn", "6a", 0, 0, 0], ["Ti", "6a", 0, 0, 0.2204], ["O", "18b", 0.0429, 0.3434, 0.2829]], "relaxed_in": "r²SCAN", "starting_structure": "a calculated one from the Materials Project"}, "ground_state": {"method": "r²SCAN", "program": "dft", "energy_above_hull_meV_per_atom": 35, "magnetic_order": "none"}, "notes_on_the_results": {"notes": ["The same calculation in plain r²SCAN gives 528.00 eV. Part of that difference is the core's own, and alike in all of the element's crystals.", "The remaining notes are on the crystal's structure and ground state.", "Another structure of this formula, one from the Materials Project in space group R-3, lies 26 meV per atom below the crystal."]}, "run_times": {"this_property": ["HSE06 single point (10 atoms, 72 k-points): 12 s on 16 vCPUs (AMD EPYC).", "r²SCAN DFPT permittivity and Born charges with their ground state (10 atoms, 108 k-points, further k-points of its own for the field's response): 10 s on 4 vCPUs (AMD EPYC).", "pydefect, image-charge correction: 2 s on 4 vCPUs (Intel Xeon).", "HSE06 ΔSCF core-level binding energy from a ground state and a spin-polarised core-hole run (80 atoms, 9 k-points): 33 min on 32 vCPUs (AMD EPYC).", "r²SCAN single point (10 atoms, 72 k-points): 8 s on 4 vCPUs (AMD EPYC).", "r²SCAN ΔSCF core-level binding energy from a ground state and a spin-polarised core-hole run (80 atoms, 9 k-points): 2.3 min on 16 vCPUs (AMD EPYC).", "Together these used 18 vCPU-hours."]}}